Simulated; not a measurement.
{"material": "amorphous SiO₂/largely crystalline HfO₂ with an oxide layer of 50% Al and 50% P", "family": "dipole layers between amorphous silica and largely crystalline hafnia", "design": {"dopant": "P", "codopant": "Al", "share": 50}, "added_cations_1e14_per_cm2": {"Al": 3.63, "P": 3.63}, "method": "Learned potentials made this structure. NEP89 quenched the two films, and PET-MAD relaxed them, and then, with every mass set to 25 u, melted the middle of the stack at 5000 K, held it at 3200 K for 4.5 ps, cooled it to 1400 K in 9 ps and then to 100 K, and relaxed it. r²SCAN at 500 eV (PAW, Γ point, dipole correction) then relaxed it for up to 12 steps, towards 0.12 eV/Å. Atoms tagged 0 stayed where the potentials put them, and those tagged 2 moved as one body. The undoped stacks' and crystalline oxides' values were calculated beforehand in the DFT code, with the same PAW files. A threshold shift is the vacuum step of a blank, which is the same stack with a layer of HfO₂, less this stack's. In trials with P alone, no chain of bonds joined the silica to the hafnia in 3 of 16 cells. The shift of such a cell is that of two separate faces with the oxide between them, and not of a bonded gate stack.", "check_against_measurements": "This method missed its check: for six elements, differences between mean shifts were 0.32 V off, where 0.25 was allowed and predicting no change gives 0.44. That supports a large change's direction, and not its size. The other quantities are unchecked. Measured with Al alone, in other stacks: +40 mV for each 10¹⁴/cm² (Suarez-Segovia et al., IEEE Electron Device Letters), and +0.12 V for 0.56 nm of its oxide (Zheng et al., IEEE Transactions on Electron Devices, 2022). No measured shift was compared for P.", "limits": "There is no silicon channel, gate metal or fixed charge, and the layer was put at the interface by hand. The potentials have no explicit long-range electrostatics. PET-MAD's energies favour large dipoles more than r²SCAN's do, so it probably exaggerates differences between layers. The slab's free faces can set its gap. The melt's height is fixed by an assumed volume for each oxide, which the added thickness mostly repeats.", "note": "This is one small glass. Its step scatters from glass to glass by 0.6 to 1.2 V, depending on the layer, so only the mean of many is a prediction. A state's shares are as the DFT code divides it among the atoms, and another division would give other shares.", "zero_of_the_shifts": "The blank only adds HfO₂ to HfO₂, which should shift nothing, yet its vacuum step lies 0.26 ± 0.05 V from that of the stack with no layer, for an unknown cause. So the zero of these shifts is unsure by about that much, and those from the blank were mostly more negative than the measured ones. This layer's mean shift is negative from the blank and positive from the stack with no layer, so the calculation doesn't show which way it moves a threshold.", "threshold_shift_of_all_cells_V": {"mean": -0.025, "standard_error": 0.11, "cells": 124, "mean_from_the_stack_with_no_layer": 0.246}, "r2SCAN": {"vacuum_step_hafnia_less_silica_eV": -3.14, "slab_gap_eV": 3.071, "highest_filled_state_shares": {"O": 0.96, "Si": 0.03, "Hf": 0.0, "Al": 0.01, "P": 0.0}, "lowest_empty_state_shares": {"O": 0.4, "Si": 0.0, "Hf": 0.6, "Al": 0.0, "P": 0.0}, "threshold_shift_V": 2.164, "largest_force_left_eV_per_angstrom": 2.854, "dopants": {"Al": {"effective_coordination_number": 3.98, "oxygen_bond_angstrom": 1.774, "share_of_its_oxygens_on_Si": 0.21, "share_of_its_oxygens_on_Hf": 0.5}, "P": {"effective_coordination_number": 3.89, "oxygen_bond_angstrom": 1.542, "share_of_its_oxygens_on_Si": 0.07, "share_of_its_oxygens_on_Hf": 0.47}}, "Si_O_Si_bridges": 45, "oxygens_on_one_Si": 6, "O_O_bonds": 0}, "structure_from_the_learned_potentials": {"cell_angstrom": [10.5, 10.5, 30.0], "elements": "O O O O O O Si O Si Si Si O O O O O Si Si Si O O O O O O Si Si Si O O O Si O O O O Si O O O O Si O O O O Si Si O O Si Si O O Si O O O O O Si Si Si Si O O O Si O O O Si O O Hf O O Hf O Hf O O O Hf O Hf O O O O Hf O Hf Hf Hf Hf O O O O O O Hf O O O Hf O Hf O O O O Hf O O Hf Hf O O O Hf O O Hf O Hf O O O Hf Hf O O O Hf Hf O O O O Hf O O O Al P O O Al O O O O P O O O Al O O Al O O O P O P", "tags": "101110011011010001010010011000100001011110010000100011110011111001010101211122122221221112212111211211222111121122221212211221122111221221112221111111111111111111111111", "positions_angstrom": [[7.821, 2.661, 10.033], [5.072, 6.774, 6.778], [5.768, 5.894, 10.074], [8.029, 4.445, 11.968], [1.523, 8.245, 12.103], [7.881, 7.636, 6.44], [1.552, 8.604, 6.783], [5.883, 8.262, 11.27], [4.219, 5.496, 10.151], [4.148, 9.952, 6.616], [8.405, 0.137, 11.949], [3.428, 6.671, 10.927], [2.979, 3.093, 6.685], [3.633, 2.131, 12.744], [3.766, 5.393, 8.508], [9.77, 1.144, 8.872], [4.413, 2.364, 6.916], [5.811, 9.118, 12.658], [8.202, 1.289, 9.276], [4.182, 4.227, 11.235], [1.189, 4.68, 8.267], [5.832, 3.13, 6.608], [1.882, 0.248, 12.442], [2.469, 7.542, 7.648], [9.342, 5.638, 5.719], [1.902, 6.775, 11.502], [3.428, 0.635, 12.166], [9.357, 4.074, 6.166], [6.7, 7.83, 8.632], [0.802, 9.751, 7.647], [1.094, 6.644, 10.1], [0.252, 5.694, 9.128], [4.373, 0.968, 6.068], [9.897, 6.681, 8.127], [2.63, 5.498, 6.184], [8.045, 6.873, 10.65], [3.447, 0.871, 9.07], [8.526, 1.727, 12.334], [0.739, 9.847, 10.197], [6.125, 2.662, 12.05], [9.694, 6.433, 12.483], [7.42, 2.819, 6.888], [1.883, 1.278, 8.886], [5.353, 8.135, 16.812], [0.444, 3.66, 6.078], [4.423, 2.023, 8.505], [1.805, 4.212, 6.81], [0.62, 0.262, 8.886], [7.202, 9.945, 12.744], [3.784, 10.035, 8.208], [9.432, 7.019, 6.587], [6.34, 7.835, 7.055], [4.532, 10.112, 12.71], [9.751, 4.937, 10.147], [6.585, 7.284, 10.166], [1.696, 5.704, 12.68], [8.34, 2.939, 5.48], [7.462, 1.465, 7.822], [5.59, 8.323, 14.067], [3.759, 0.634, 10.593], [4.712, 3.288, 12.475], [8.902, 5.682, 11.34], [5.45, 9.099, 15.498], [3.541, 6.37, 7.233], [8.438, 3.956, 7.564], [7.965, 0.075, 10.338], [2.795, 9.296, 5.91], [7.662, 2.921, 11.624], [5.598, 9.187, 6.49], [9.819, 9.925, 12.311], [0.24, 7.899, 6.044], [0.841, 9.671, 11.797], [7.74, 3.069, 22.502], [6.409, 0.256, 18.3], [2.607, 6.513, 20.439], [9.347, 6.41, 19.177], [7.739, 10.07, 22.502], [3.901, 1.316, 22.999], [5.465, 4.546, 16.481], [1.236, 6.565, 24.094], [7.784, 1.318, 24.459], [10.268, 6.567, 22.7], [10.267, 3.066, 22.702], [7.605, 3.07, 20.429], [2.531, 4.815, 24.47], [1.236, 3.065, 24.094], [1.21, 8.055, 20.29], [6.424, 8.501, 20.162], [8.92, 1.362, 20.703], [7.783, 4.817, 24.457], [6.491, 3.064, 24.089], [3.667, 8.314, 20.83], [9.153, 4.816, 22.986], [2.527, 3.174, 20.294], [5.454, 4.811, 18.554], [7.561, 10.197, 20.305], [0.09, 1.315, 24.515], [1.048, 9.959, 18.676], [8.87, 8.359, 20.818], [5.344, 1.314, 24.52], [7.99, 6.546, 15.095], [3.626, 1.179, 20.758], [1.237, 10.064, 24.095], [0.089, 4.816, 24.516], [2.49, 6.568, 22.513], [8.901, 4.747, 20.932], [10.266, 1.167, 18.77], [1.205, 4.956, 20.217], [4.846, 1.25, 19.078], [10.266, 10.065, 22.703], [6.126, 2.226, 15.876], [4.339, 3.199, 19.234], [5.014, 10.065, 22.707], [6.49, 6.564, 24.088], [2.531, 1.318, 24.471], [5.343, 8.314, 24.52], [5.052, 8.06, 18.697], [9.154, 1.316, 22.987], [1.202, 1.491, 20.174], [2.488, 3.07, 22.511], [7.741, 6.569, 22.502], [7.616, 6.588, 20.341], [9.798, 4.762, 14.59], [2.531, 8.317, 24.468], [3.903, 8.315, 22.997], [6.344, 1.412, 20.552], [10.142, 8.327, 19.072], [5.343, 4.815, 24.519], [7.783, 8.316, 24.456], [9.543, 3.293, 18.932], [2.346, 9.965, 20.328], [2.503, 10.13, 16.82], [0.089, 8.314, 24.516], [5.014, 3.065, 22.707], [8.635, 1.573, 17.156], [6.49, 10.064, 24.089], [9.154, 8.315, 22.986], [2.49, 3.264, 15.825], [3.752, 9.858, 18.76], [3.95, 6.361, 18.878], [5.015, 6.564, 22.705], [3.901, 4.815, 22.998], [2.488, 10.071, 22.512], [3.595, 4.822, 20.983], [10.234, 7.852, 17.116], [0.307, 5.954, 13.71], [8.499, 5.195, 15.285], [0.925, 9.55, 15.65], [9.019, 10.026, 18.885], [10.086, 4.862, 19.625], [7.378, 4.058, 14.814], [3.388, 1.538, 17.502], [6.733, 10.052, 15.65], [6.533, 6.534, 18.619], [2.225, 2.584, 17.085], [4.023, 9.941, 15.647], [5.024, 3.824, 14.078], [0.826, 7.076, 14.995], [8.422, 3.252, 17.525], [6.918, 3.27, 18.466], [2.212, 8.041, 16.977], [7.069, 0.839, 16.69], [6.435, 4.814, 20.443], [1.921, 3.454, 18.325], [8.681, 4.75, 16.776], [5.939, 3.651, 15.323], [1.049, 1.501, 17.083], [0.893, 8.067, 16.12]]}, "structure_after_r2SCAN": {"cell_angstrom": [10.5, 10.5, 30.0], "elements": "O O O O O O Si O Si Si Si O O O O O Si Si Si O O O O O O Si Si Si O O O Si O O O O Si O O O O Si O O O O Si Si O O Si Si O O Si O O O O O Si Si Si Si O O O Si O O O Si O O Hf O O Hf O Hf O O O Hf O Hf O O O O Hf O Hf Hf Hf Hf O O O O O O Hf O O O Hf O Hf O O O O Hf O O Hf Hf O O O Hf O O Hf O Hf O O O Hf Hf O O O Hf Hf O O O O Hf O O O Al P O O Al O O O O P O O O Al O O Al O O O P O P", "tags": "101110011011010001010010011000100001011110010000100011110011111001010101211122122221221112212111211211222111121122221212211221122111221221112221111111111111111111111111", "positions_angstrom": [[7.841, 2.645, 10.052], [5.072, 6.774, 6.778], [5.768, 5.843, 10.079], [8.095, 4.373, 11.987], [1.515, 8.182, 12.112], [7.881, 7.636, 6.44], [1.552, 8.604, 6.783], [5.828, 8.245, 11.152], [4.202, 5.503, 10.11], [4.148, 9.952, 6.616], [8.427, 0.068, 11.942], [3.444, 6.662, 10.942], [2.979, 3.093, 6.685], [3.628, 2.122, 12.72], [3.766, 5.393, 8.508], [9.77, 1.144, 8.872], [4.413, 2.364, 6.916], [5.845, 9.06, 12.547], [8.202, 1.289, 9.276], [4.055, 4.148, 11.032], [1.189, 4.68, 8.267], [5.832, 3.13, 6.608], [1.948, 0.165, 12.485], [2.469, 7.542, 7.648], [9.342, 5.638, 5.719], [1.904, 6.722, 11.493], [3.464, 0.619, 12.153], [9.357, 4.074, 6.166], [6.7, 7.83, 8.632], [0.802, 9.751, 7.647], [1.11, 6.637, 10.085], [0.252, 5.694, 9.128], [4.373, 0.968, 6.068], [9.897, 6.681, 8.127], [2.63, 5.498, 6.184], [8.02, 6.829, 10.693], [3.447, 0.871, 9.07], [8.388, 1.653, 12.407], [0.784, 9.842, 10.198], [6.065, 2.741, 12.011], [9.732, 6.372, 12.485], [7.42, 2.819, 6.888], [1.883, 1.278, 8.886], [5.033, 8.54, 16.536], [0.444, 3.66, 6.078], [4.423, 2.023, 8.505], [1.805, 4.212, 6.81], [0.62, 0.262, 8.886], [7.327, 9.68, 12.698], [3.784, 10.035, 8.208], [9.432, 7.019, 6.587], [6.34, 7.835, 7.055], [4.714, 10.222, 12.605], [9.76, 4.93, 10.146], [6.585, 7.232, 10.136], [1.692, 5.598, 12.615], [8.34, 2.939, 5.48], [7.462, 1.465, 7.822], [5.395, 8.257, 13.915], [3.738, 0.643, 10.583], [4.604, 3.317, 12.302], [8.911, 5.645, 11.347], [5.029, 9.313, 15.133], [3.541, 6.37, 7.233], [8.438, 3.956, 7.564], [7.983, 0.072, 10.341], [2.795, 9.296, 5.91], [7.633, 2.883, 11.634], [5.598, 9.187, 6.49], [9.882, 9.95, 12.312], [0.24, 7.899, 6.044], [0.884, 9.634, 11.789], [7.016, 3.264, 21.97], [5.93, 0.626, 17.78], [1.787, 6.67, 19.875], [8.589, 6.679, 18.65], [7.015, 10.265, 21.97], [3.177, 1.51, 22.467], [5.008, 4.927, 16.128], [0.512, 6.759, 23.562], [7.059, 1.512, 23.927], [9.544, 6.761, 22.168], [9.543, 3.261, 22.17], [7.01, 3.229, 19.93], [1.806, 5.01, 23.938], [0.512, 3.259, 23.562], [0.475, 8.37, 19.919], [5.716, 8.753, 19.668], [8.177, 1.526, 20.306], [7.059, 5.012, 23.925], [5.766, 3.259, 23.557], [2.957, 8.48, 20.216], [8.429, 5.01, 22.454], [1.737, 3.308, 19.779], [4.731, 5.009, 18.212], [6.941, 10.412, 19.755], [-0.634, 1.51, 23.983], [0.546, 10.149, 18.055], [8.177, 8.575, 20.3], [4.62, 1.509, 23.988], [8.309, 7.203, 15.287], [2.934, 1.448, 20.25], [0.512, 10.259, 23.563], [-0.635, 5.011, 23.984], [1.766, 6.763, 21.981], [8.23, 4.984, 20.384], [9.838, 1.356, 18.022], [0.45, 5.097, 19.499], [4.302, 1.566, 18.588], [9.542, 10.259, 22.171], [6.374, 2.926, 15.523], [3.472, 3.417, 18.665], [4.29, 10.26, 22.175], [5.766, 6.759, 23.556], [1.806, 1.513, 23.939], [4.619, 8.509, 23.988], [4.274, 8.25, 18.263], [8.429, 1.51, 22.455], [0.474, 1.578, 19.694], [1.764, 3.264, 21.979], [7.017, 6.764, 21.97], [6.905, 6.842, 19.836], [9.553, 4.986, 14.661], [1.807, 8.512, 23.936], [3.178, 8.509, 22.465], [5.634, 1.579, 20.094], [9.528, 8.51, 18.594], [4.619, 5.01, 23.988], [7.058, 8.511, 23.924], [8.743, 3.393, 18.504], [1.694, 10.237, 19.807], [2.109, 10.324, 16.335], [-0.635, 8.508, 23.984], [4.29, 3.26, 22.175], [8.253, 1.734, 16.667], [5.766, 10.258, 23.557], [8.43, 8.51, 22.454], [1.71, 3.705, 15.381], [3.222, 10.24, 18.271], [3.228, 6.451, 18.438], [4.29, 6.759, 22.173], [3.177, 5.009, 22.466], [1.764, 10.266, 21.98], [2.78, 4.997, 20.463], [10.498, 7.463, 17.142], [0.337, 5.838, 13.699], [8.295, 5.694, 15.226], [0.592, 9.253, 15.436], [8.488, 10.236, 18.37], [9.292, 5.067, 18.942], [6.948, 5.126, 14.44], [2.867, 1.822, 16.76], [6.163, 10.462, 15.11], [5.756, 6.74, 18.207], [1.587, 2.703, 16.41], [3.557, 10.057, 15.105], [4.795, 4.133, 13.765], [1.082, 6.779, 15.008], [7.62, 3.34, 17.019], [6.117, 3.316, 18.053], [2.289, 8.255, 16.746], [6.669, 1.07, 16.215], [5.757, 4.979, 19.976], [1.012, 3.195, 17.751], [8.084, 4.948, 16.608], [5.735, 4.274, 14.972], [0.578, 1.507, 16.203], [0.951, 7.876, 16.016]]}, "run_times": ["melt and quench of 2 cells with the learned potential PET-MAD, 64 runs (168 atoms): 2,604 to 7,128 s each on 4 vCPUs (AMD EPYC, Intel Xeon).", "r²SCAN relaxation, 127 runs (168 atoms): 114 to 1,436 s each on 16 vCPUs (AMD EPYC, Intel Xeon).", "HSE06 single point, 4 runs (168 atoms): 409 to 771 s each on 16 vCPUs (AMD EPYC, Intel Xeon)."]}